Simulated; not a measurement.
{"formula": "CsRh2As2", "space_group": "I4/mmm", "property": "relaxed structure and formation energy", "method": {"name": "r²SCAN", "program": "dft", "known_error": "On compounds other than oxides and halides in our tests, it missed measured formation enthalpies by 0.06 eV per atom and volumes by 1.6% on average. Its competing phases and elements may have used one too. Put on one zero, their energies agreed within 0.13 meV per atom in nine of ten, but about one magnetic run in fifty ended in another state."}, "notes": ["A learned potential took the relaxation's first steps, and DFT finished it. No distortion of lower symmetry was looked for, except any that an order of spins or orbitals brings, so the crystal may be unstable against one.", "The hull is built from a list of measured and predicted phases of these elements, in the same method. Most of those were relaxed by a learned potential and then loosely by DFT, which in a few left the potential's cell as it was.", "In our tests the cohesive energies of 22 transition metals missed by 0.4 eV per atom on average, and a compound carries its elements' errors in proportion.", "The states at the Fermi level are averaged over about 0.1 eV.", "The formation energy is relative to bcc Cs, fcc Rh and black As (not its usual form).", "Our list of phases has no other structure of this formula, so none was compared."], "values": {"formation_energy_eV_per_atom": -0.729, "energy_above_hull_meV_per_atom": 0, "cohesive_energy_eV_per_atom": 4.19, "band_gap_eV": 0.0, "states_at_fermi_level_per_eV_per_atom": 0.29, "unenhanced_sommerfeld_coefficient_mJ_per_K2_per_mol_of_atoms": 0.68, "density_g_per_cm3": 6.76, "volume_Å3_per_atom": 24.01, "magnetic_order": "none", "dimensions_of_bonding": 3, "is_polar": false, "nearest_neighbours_Å": {"Rh–As": 2.42, "Cs–As": 3.69}, "neighbours": {"Cs": "8 As at 3.69 Å [CsAs₈ cube]", "Rh": "4 As at 2.42 Å and 4 Rh at 2.84 Å [RhAs₄ tetrahedron]", "As": "4 Rh at 2.42 Å and 4 Cs at 3.69 Å"}, "lowest_mixture_of_other_formulas": [{"formula": "CsRhAs", "space_group": "P4/nmm", "share_of_atoms": 0.6, "formation_energy_eV_per_atom": -0.614, "structure_is_from": "Alexandria"}, {"formula": "RhAs2", "space_group": "P2_1/c", "share_of_atoms": 0.2, "formation_energy_eV_per_atom": -0.568, "structure_is_from": "the Materials Project"}, {"formula": "Rh2As", "space_group": "Fm-3m", "share_of_atoms": 0.2, "formation_energy_eV_per_atom": -0.525, "structure_is_from": "the Materials Project"}], "energy_above_that_mixture_meV_per_atom": -142}, "structure": {"cell": {"a": 4.016, "c": 14.885}, "sites": [["Cs", "2a", 0, 0, 0], ["Rh", "4d", 0, 0.5, 0.25], ["As", "4e", 0, 0, 0.3413]], "relaxed_in": "r²SCAN", "before_relaxation": {"source": "a calculated one from the Materials Project", "space_group": "I4/mmm", "cell": {"a": 4.021, "c": 14.903}, "sites": [["Cs", "2a", 0, 0, 0], ["Rh", "4d", 0, 0.5, 0.25], ["As", "4e", 0, 0, 0.3412]]}}, "notes_on_the_results": {"notes": ["The relaxed crystal is itself among the listed phases, one from the Materials Project, and the Materials Project or the COD lists a sample in its space group.", "No lower state came from starting with parallel spins."]}, "run_times": {"relaxation_and_ground_state": ["r²SCAN single point, 5 runs (5 atoms): from 7 s (288 k-points, light settings) to 16 s (72 k-points, spin-polarised) on 4 vCPUs, summing to 63 s.", "r²SCAN relaxation (5 atoms, 400 k-points, 6 steps): 14 s on 4 vCPUs (AMD EPYC).", "r²SCAN single point with band energies (5 atoms, 400 k-points, bands at 172 k-points): 33 s on 4 vCPUs (Intel Xeon).", "Together these used 7.3 vCPU-minutes."]}}